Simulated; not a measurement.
{"formula": "Ti3SiN2", "space_group": "P6_3/mmc", "property": "band gap", "method": {"name": "HSE06, without phonons or spin–orbit coupling", "program": "dft", "known_error": "In our tests HSE06 closed several narrow gaps, of up to 0.3 eV, and an optical one of 0.75 eV. A zero can also be false where the real crystal has a lower symmetry."}, "notes": ["The calculation keeps the crystal's symmetry, so it could miss a gap that needs orbitals or charges to order, or atoms to pair."], "values": {"band_gap_eV": 0.0}, "structure": {"cell": {"a": 2.97, "c": 17.755}, "sites": [["Ti", "2a", 0, 0, 0], ["Ti", "4f", "1/3", "2/3", 0.1366], ["Si", "2b", 0, 0, 0.25], ["N", "4f", "1/3", "2/3", 0.569]], "relaxed_in": "r²SCAN", "starting_structure": "a calculated one from the Open Quantum Materials Database"}, "ground_state": {"method": "r²SCAN", "program": "dft", "energy_above_hull_meV_per_atom": 42, "band_gap_eV": 0.0, "magnetic_order": "none"}, "run_times": {"this_property": ["HSE06 single point with band energies (12 atoms, 162 k-points, bands at 8 k-points): 78 s on 16 vCPUs (AMD EPYC).", "HSE06 single point (12 atoms, 162 k-points): 16 s on 16 vCPUs (AMD EPYC).", "Together these used 25 vCPU-minutes."]}}